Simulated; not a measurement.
{"material": "amorphous Ge₃₈As₇Se₅₅", "nominal_atomic_percent": {"As": 7.0, "Ge": 38.0, "Se": 55.0}, "how_its_cells_were_made": "A learned potential (a NEP) cooled 6 melts of about 99 atoms (starting temperature 1200 K) at 0.7 K/ps, under 0.3 GPa, and another, PET-MAD, annealed them. VASP, in r²SCAN+rVV10 without spin, then relaxed each glass's atoms and volume at 0 K. The melts were cooled under a load, which was chosen to bring six trial glasses near their measured densities. So fast a quench leaves more disorder than a real glass has, and the composition may really crystallise or unmix.", "cell": "Number 4 of 6. One cell's values scatter about the glass's.", "atoms_in_the_cell": {"As": 8, "Ge": 38, "Se": 55}, "structure": {"method": "A learned potential's quench, last relaxed in r²SCAN+rVV10 by our DFT code.", "cubic_cell_side_angstrom": 14.144, "positions_angstrom": {"As": [[4.42, 13.77, 3.09], [11.25, 1.51, 4.8], [0.94, 3.6, 9.11], [2.52, 5.7, 4.62], [10.2, 8.5, 9.08], [13.18, 6.97, 12.19], [6.11, 0.38, 11.74], [7.29, 6.89, 0.41]], "Ge": [[12.17, 9.1, 3.34], [2.82, 5.17, 9.46], [11.3, 12.09, 5.58], [9.05, 13.42, 10.58], [7.75, 6.62, 12.13], [1.03, 12.63, 0.5], [8.65, 7.05, 4.18], [13.81, 4.65, 11.05], [4.16, 13.35, 5.56], [3.38, 3.22, 4.87], [1.2, 1.24, 3.38], [12.67, 9.03, 13.83], [3.54, 6.37, 6.72], [1.31, 13.22, 10.25], [7.12, 8.82, 11.18], [5.51, 8.11, 2.84], [4.74, 11.4, 2.42], [11.16, 5.33, 8.75], [7.1, 1.39, 5.06], [4.09, 9.8, 5.81], [7.29, 3.74, 4.16], [8.81, 0.88, 13.97], [2.0, 8.47, 0.19], [5.22, 3.83, 11.83], [11.74, 12.82, 12.71], [14.09, 10.2, 10.43], [10.5, 8.83, 6.61], [12.46, 0.23, 10.82], [13.67, 5.6, 0.03], [1.87, 12.9, 6.69], [6.7, 4.63, 1.12], [9.28, 0.89, 6.22], [7.98, 11.39, 4.5], [10.0, 6.6, 0.57], [14.0, 5.11, 7.43], [11.92, 1.0, 1.37], [11.83, 1.97, 8.72], [5.21, 9.7, 13.32]], "Se": [[5.71, 11.52, 6.12], [4.08, 11.57, 0.11], [0.55, 0.81, 11.69], [2.24, 7.29, 8.51], [6.68, 12.93, 10.07], [5.48, 3.0, 14.02], [8.62, 3.66, 2.14], [5.39, 0.97, 6.63], [2.91, 2.54, 2.48], [13.52, 2.41, 2.32], [9.33, 12.69, 6.82], [12.9, 6.95, 8.65], [1.13, 6.6, 1.45], [9.06, 6.41, 8.75], [8.2, 9.84, 9.3], [5.4, 4.79, 3.14], [11.44, 3.76, 10.56], [8.26, 1.52, 11.58], [6.84, 0.01, 3.13], [4.78, 9.35, 11.02], [1.32, 13.01, 3.07], [4.69, 7.64, 0.35], [9.41, 12.63, 13.17], [7.21, 4.69, 10.88], [12.75, 13.97, 5.62], [11.04, 1.92, 13.55], [11.08, 7.2, 4.93], [0.27, 5.98, 5.27], [0.29, 10.19, 1.03], [10.7, 11.15, 3.48], [3.46, 5.42, 11.75], [12.61, 12.88, 0.86], [11.99, 10.49, 11.97], [10.14, 6.81, 12.26], [8.19, 5.16, 5.78], [3.42, 9.58, 3.41], [12.37, 10.34, 6.72], [6.87, 10.3, 2.36], [10.69, 8.96, 1.2], [1.78, 11.33, 11.59], [13.36, 12.58, 9.24], [8.26, 9.11, 5.78], [1.19, 8.0, 12.0], [10.17, 0.48, 2.94], [2.11, 10.31, 6.84], [3.02, 13.72, 8.75], [7.54, 9.99, 13.24], [4.68, 1.94, 10.52], [5.37, 7.88, 6.33], [1.35, 1.86, 5.66], [4.53, 4.54, 7.94], [0.23, 3.56, 13.1], [11.77, 5.23, 1.42], [9.35, 1.9, 8.37], [11.83, 4.06, 6.86]]}}, "density": {"method": "The volume that VASP's r²SCAN+rVV10 gave after the learned potential's quench.", "known_error": "It was about 4% under the measured density in 32 chalcogenide glasses and films.", "g_per_cm3": 4.52}, "thermal_conductivity": {"method": "Calculated by the harmonic theory of Allen and Feldman, in r²SCAN+rVV10 without spin, by our plane-wave PAW DFT code. That relaxed the cell's atoms again at its volume, to 0.003 eV/Å, and found its force constants by perturbation theory, at 300 eV and Γ. They were interpolated to 4×4×4 wavevectors, with the long-ranged forces of the Born charges. A mode's diffusivity sums its couplings to the others by the heat flux, and we gave that sum's delta function a Gaussian's standard deviation of 0.42 meV, which is four spacings of the lower half of the modes. The modes have Bose–Einstein statistics, and the structure is frozen at every temperature. Anharmonicity, the long free paths of sound waves, any electrons' heat and a film's interfaces are left out.", "known_error": "It usually reads low, and it failed its check on changes. For about 35 chalcogenide glasses and films at room temperature, it gave a median of about 0.75 of the measured value, and 0.6 to 1.15 for eight in ten. Most bulk selenides read about 0.7, as did Ge₂Sb₂Te₅, the best-measured film, while one laboratory's films and two Te-rich glasses mostly read high. It followed the changes among bulk Ge–Ga–Se glasses, but among like tellurides it did worse than assuming none. Other temperatures are unchecked, and many such glasses soften or crystallise below 600 K.", "at_300_k_w_per_m_k": 0.174, "along_x_y_and_z_at_300_k_w_per_m_k": [0.17, 0.185, 0.167], "by_temperature_w_per_m_k": {"100 K": 0.154, "150 K": 0.165, "200 K": 0.17, "250 K": 0.172, "300 K": 0.174, "400 K": 0.175, "500 K": 0.176, "600 K": 0.176}}, "dielectric_response": {"method": "Perturbation theory in r²SCAN+rVV10 by our DFT code, on one shifted k-point, with the ions' part from the harmonic modes at Γ. One soft mode can dominate that part in a cell.", "known_error": "These weren't checked against measurements, and defect levels in a quenched cell's gap can inflate them. In 99 chalcogenide cells the electronic constant was a median 6% above that of a method in VASP, and the static one 9%. In this cell, the program warned that the k-points may be too few for this response.", "electronic_dielectric_constant": 9.69, "static_dielectric_constant": 20.9, "mean_born_charges_e": {"As": 1.02, "Ge": 2.21, "Se": -1.67}}, "run_times": ["r²SCAN+rVV10 relaxation, perturbation theory with a field and Allen–Feldman sums in our DFT code (101 atoms): 1,071 s on 16 vCPUs (AMD EPYC)."]}